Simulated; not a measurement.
{"formula": "C8H8Br2O2", "space_group": "P2_1/c", "property": "band gap", "method": {"name": "HSE06, without phonons or spin–orbit coupling, but for the values that name the coupling", "program": "dft", "known_error": "In our tests on crystals of molecules or rare-gas atoms, HSE06's gap was 2 to 4.6 eV narrower than our G₀W₀'s and 3.8 narrower than one measured band gap, though 0.3 above one edge of absorption."}, "notes": ["Coordinates of k are in the reciprocal axes of the conventional cell."], "structure": {"cell": {"a": 6.366, "b": 8.321, "c": 10.662, "beta": 126.31}, "sites": [["C", "4e", 0.0949, 0.026, 0.1564], ["C", "4e", 0.1068, 0.5368, 0.8772], ["C", "4e", 0.1152, 0.0777, 0.9386], ["C", "4e", 0.2063, 0.1017, 0.0917], ["H", "4e", 0.0989, 0.0121, 0.6769], ["H", "4e", 0.135, 0.6649, 0.8687], ["H", "4e", 0.2077, 0.1402, 0.8942], ["H", "4e", 0.2255, 0.5011, 0.9988], ["O", "4e", 0.1987, 0.0572, 0.3069], ["Br", "4e", 0.4959, 0.2391, 0.2198]], "relaxed_in": "r²SCAN+rVV10", "starting_structure": "a measured one from the Crystallography Open Database"}, "values": {"band_gap_eV": 4.08, "gap_type": "direct", "valence_top_at": "zone-boundary point k = (0.5, 0, 0)", "conduction_bottom_at": "zone-boundary point k = (0.5, 0, 0)", "least_direct_gap_eV": 4.08, "band_gap_with_spin_orbit_eV": 4.08}, "ground_state": {"method": "r²SCAN+rVV10", "program": "dft", "energy_above_hull_meV_per_atom": 279, "band_gap_eV": 3.29, "magnetic_order": "none"}, "notes_on_the_results": {"notes": ["Spin–orbit coupling doesn't change the gap in r²SCAN on this structure, and so is taken not to change HSE06's.", "The remaining notes are on the crystal's structure and ground state.", "Its volume ends 6% smaller than in the measured structure from which it began. The calculation leaves out thermal and zero-point expansion."]}, "run_times": {"this_property": ["HSE06 single point with band energies (40 atoms, 12 k-points, bands at 6 k-points): 20 s on 16 vCPUs (AMD EPYC).", "r²SCAN single point (40 atoms, 24 k-points): 13 s on 4 vCPUs (AMD EPYC).", "r²SCAN single point (40 atoms, 96 k-points): 11 s on 16 vCPUs (AMD EPYC).", "r²SCAN single point with band energies, 3 runs (40 atoms, 24 k-points): from 8 s (bands at 25 k-points) to 15 s (bands at 75 k-points) on 16 vCPUs (AMD EPYC), summing to 31 s.", "r²SCAN+SOC single point with band energies (40 atoms, 24 k-points, with a search for the band edges over many further k-points): 26 s on 16 vCPUs (AMD EPYC).", "Together these used 24 vCPU-minutes.", "Of these, the runs added for a study of the band edges with spin–orbit coupling (methods run: r²SCAN, r²SCAN+SOC) used 19 vCPU-minutes.", "A calculation may also rest on runs that weren't added for it."]}}